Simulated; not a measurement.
{"material": "amorphous SiO₂/largely crystalline HfO₂ with an oxide layer of 75% C and 25% Ag", "family": "dipole layers between amorphous silica and largely crystalline hafnia", "design": {"dopant": "C", "codopant": "Ag", "share": 25}, "added_cations_1e14_per_cm2": {"Ag": 1.81, "C": 5.44}, "method": "Learned potentials made this structure. NEP89 quenched the two films, and PET-MAD relaxed them, and then, with every mass set to 25 u, melted the middle of the stack at 5000 K, held it at 3200 K for 4.5 ps, cooled it to 1400 K in 9 ps and then to 100 K, and relaxed it. r²SCAN at 500 eV (PAW, Γ point, dipole correction) then relaxed it for up to 12 steps, towards 0.12 eV/Å. Atoms tagged 0 stayed where the potentials put them, and those tagged 2 moved as one body. The undoped stacks' and crystalline oxides' values were calculated beforehand in the DFT code, with the same PAW files. A threshold shift is the vacuum step of a blank, which is the same stack with a layer of HfO₂, less this stack's. In trials with C alone, no chain of bonds joined the silica to the hafnia in 12 of 16 cells. The shift of such a cell is that of two separate faces with the oxide between them, and not of a bonded gate stack. About half of the carbon was free CO₂.", "check_against_measurements": "This method missed its check: for six elements, differences between mean shifts were 0.32 V off, where 0.25 was allowed and predicting no change gives 0.44. That supports a large change's direction, and not its size. The other quantities are unchecked. No measured shift was compared for Ag. No measured shift was compared for C.", "limits": "There is no silicon channel, gate metal or fixed charge, and the layer was put at the interface by hand. The potentials have no explicit long-range electrostatics. PET-MAD's energies favour large dipoles more than r²SCAN's do, so it probably exaggerates differences between layers. The slab's free faces can set its gap. The melt's height is fixed by an assumed volume for each oxide, which the added thickness mostly repeats.", "note": "This is one small glass. Its step scatters from glass to glass by 0.6 to 1.2 V, depending on the layer, so only the mean of many is a prediction. A state's shares are as the DFT code divides it among the atoms, and another division would give other shares.", "zero_of_the_shifts": "The blank only adds HfO₂ to HfO₂, which should shift nothing, yet its vacuum step lies 0.26 ± 0.05 V from that of the stack with no layer, for an unknown cause. So the zero of these shifts is unsure by about that much, and those from the blank were mostly more negative than the measured ones.", "threshold_shift_of_all_cells_V": {"mean": -0.97, "standard_error": 0.121, "cells": 117, "mean_from_the_stack_with_no_layer": -0.696}, "r2SCAN": {"vacuum_step_hafnia_less_silica_eV": -2.366, "slab_gap_eV": 3.045, "highest_filled_state_shares": {"O": 0.34, "Si": 0.0, "Hf": 0.03, "C": 0.01, "Ag": 0.62}, "lowest_empty_state_shares": {"O": 0.39, "Si": 0.0, "Hf": 0.61, "C": 0.0, "Ag": 0.0}, "threshold_shift_V": 1.4, "largest_force_left_eV_per_angstrom": 0.698, "dopants": {"Ag": {"effective_coordination_number": 2.67, "oxygen_bond_angstrom": 2.269, "share_of_its_oxygens_on_Si": 0.2, "share_of_its_oxygens_on_Hf": 0.4}, "C": {"effective_coordination_number": 2.39, "oxygen_bond_angstrom": 1.218, "share_of_its_oxygens_on_Si": 0.07, "share_of_its_oxygens_on_Hf": 0.4}}, "Si_O_Si_bridges": 48, "oxygens_on_one_Si": 1, "O_O_bonds": 0}, "HSE06_on_that_structure": {"vacuum_step_hafnia_less_silica_eV": -2.499, "slab_gap_eV": 4.174}, "structure_from_the_learned_potentials": {"cell_angstrom": [10.5, 10.5, 30.0], "elements": "O Si Si Si O O O Si O O O O O O O Si O O Si Si O O Si O O Si O O Si O Si O Si O Si O O O Si O O O O O Si Si O O O Si O O O O Si O O Si O O O O O Si O Si O Si Si Si O O O O Hf O O O Hf Hf O Hf O Hf Hf O O Hf O O O O Hf O O O O Hf Hf O O O Hf O O Hf O O O O Hf O Hf Hf O O Hf Hf Hf O O O O O O O O O Hf O O Hf Hf Hf Hf O O O O Hf O O O O C O C O O O O C C C O Ag O Ag O C O O O O O", "tags": "000101011001010100111011011100010111100000010000100101010111101011000101121212111112222212121112122222221121222112121211212212111121221211222111111111111111111111111", "positions_angstrom": [[7.743, 0.365, 5.636], [9.655, 6.299, 8.255], [7.18, 1.645, 6.511], [8.38, 6.693, 11.094], [1.966, 5.513, 5.838], [2.803, 3.836, 9.801], [10.245, 7.582, 7.47], [2.604, 9.491, 10.344], [2.269, 0.529, 10.806], [6.762, 8.245, 5.442], [7.498, 1.3, 8.089], [10.228, 0.261, 10.882], [8.402, 5.485, 7.604], [5.934, 9.637, 12.569], [0.429, 5.288, 8.177], [10.084, 0.196, 12.517], [3.124, 0.401, 6.863], [3.268, 7.054, 7.601], [1.653, 8.453, 12.795], [2.944, 4.291, 11.333], [6.998, 5.787, 11.124], [9.973, 4.476, 5.885], [5.373, 6.029, 11.198], [5.063, 7.208, 12.254], [5.882, 6.712, 7.429], [0.584, 5.746, 12.485], [7.95, 8.136, 11.656], [7.213, 10.173, 10.23], [1.796, 0.036, 7.733], [5.55, 1.588, 6.312], [4.544, 6.226, 8.187], [1.674, 8.433, 11.162], [3.195, 3.532, 8.279], [9.049, 6.823, 9.64], [0.9, 2.89, 12.531], [0.15, 1.592, 13.192], [2.853, 0.786, 17.172], [1.057, 1.199, 8.627], [6.973, 10.341, 8.638], [4.412, 6.795, 5.302], [4.245, 4.676, 7.805], [9.366, 8.758, 5.45], [4.045, 2.17, 8.388], [4.488, 4.737, 11.64], [7.913, 9.271, 6.031], [8.308, 4.665, 6.207], [7.144, 5.593, 5.404], [2.264, 9.379, 8.778], [2.521, 3.132, 12.407], [2.872, 6.86, 6.023], [5.365, 10.351, 8.28], [4.787, 6.465, 9.753], [7.734, 9.245, 7.68], [4.137, 9.201, 10.756], [6.051, 6.814, 5.817], [0.567, 2.663, 10.913], [7.751, 3.126, 6.181], [7.377, 9.633, 11.768], [0.508, 9.543, 13.202], [3.218, 8.854, 13.2], [1.16, 7.007, 13.362], [1.903, 3.441, 7.267], [9.599, 6.13, 11.98], [0.908, 4.65, 6.744], [1.825, 5.482, 11.459], [4.578, 8.75, 12.258], [0.64, 10.018, 6.762], [0.274, 8.526, 6.27], [4.538, 0.976, 7.43], [0.894, 1.226, 10.241], [1.712, 7.989, 5.632], [8.462, 10.462, 12.704], [8.21, 5.515, 19.856], [2.17, 5.853, 22.876], [9.992, 2.152, 20.542], [10.143, 2.358, 22.67], [5.817, 5.973, 18.958], [2.17, 9.354, 22.879], [4.757, 2.196, 20.608], [4.582, 6.094, 20.599], [3.562, 0.464, 20.796], [10.051, 6.035, 20.552], [0.895, 0.654, 21.061], [3.636, 9.352, 24.277], [6.3, 0.609, 23.175], [7.416, 2.36, 22.877], [4.888, 5.858, 22.692], [6.3, 7.607, 23.175], [3.162, 2.586, 19.467], [4.931, 0.606, 24.649], [2.985, 5.154, 20.084], [7.746, 4.109, 24.693], [10.411, 9.322, 20.486], [8.989, 0.319, 20.233], [0.486, 4.091, 20.888], [7.413, 9.359, 22.88], [4.868, 10.482, 16.499], [3.636, 2.352, 24.277], [8.893, 2.358, 24.257], [10.185, 7.608, 24.624], [7.745, 0.61, 24.692], [10.141, 5.857, 22.67], [3.635, 5.852, 24.274], [4.888, 9.358, 22.694], [0.82, 7.535, 21.077], [2.226, 0.65, 19.191], [2.488, 7.602, 24.693], [6.531, 9.325, 19.115], [2.488, 4.103, 24.692], [4.931, 7.604, 24.65], [1.056, 0.603, 23.158], [8.236, 7.206, 17.402], [9.525, 5.375, 17.124], [1.056, 4.102, 23.155], [6.125, 0.652, 21.029], [2.488, 0.602, 24.698], [6.891, 4.102, 19.016], [8.893, 5.856, 24.257], [1.795, 4.022, 19.084], [5.753, 4.082, 20.927], [10.186, 4.104, 24.626], [9.037, 7.87, 20.079], [10.184, 0.607, 24.625], [4.931, 4.106, 24.651], [6.197, 7.605, 21.061], [4.889, 2.359, 22.694], [8.278, 2.746, 19.735], [3.982, 10.05, 18.554], [4.851, 9.403, 20.462], [3.706, 7.831, 20.409], [2.171, 2.351, 22.879], [7.254, 7.437, 19.303], [1.055, 7.604, 23.155], [8.892, 9.357, 24.257], [7.367, 0.759, 19.088], [7.415, 5.858, 22.878], [0.155, 3.965, 16.184], [4.61, 5.346, 15.257], [7.746, 7.607, 24.692], [6.3, 4.108, 23.176], [10.141, 9.357, 22.67], [7.959, 8.423, 15.499], [0.678, 2.217, 18.917], [7.649, 5.099, 14.229], [4.862, 4.691, 16.166], [0.254, 5.548, 18.691], [3.959, 0.108, 17.291], [2.001, 3.262, 15.102], [8.101, 0.754, 17.34], [7.866, 2.794, 14.322], [2.178, 4.258, 17.096], [7.922, 3.126, 10.533], [1.521, 3.791, 16.065], [8.544, 7.576, 16.125], [8.587, 3.633, 9.741], [9.62, 2.018, 16.642], [5.912, 2.248, 18.939], [7.316, 0.148, 15.356], [5.146, 4.028, 17.085], [7.757, 3.943, 14.264], [0.271, 4.269, 13.128], [1.011, 9.611, 18.94], [9.531, 6.824, 15.687], [7.262, 2.615, 11.348], [7.93, 4.334, 17.315]]}, "structure_after_r2SCAN": {"cell_angstrom": [10.5, 10.5, 30.0], "elements": "O Si Si Si O O O Si O O O O O O O Si O O Si Si O O Si O O Si O O Si O Si O Si O Si O O O Si O O O O O Si Si O O O Si O O O O Si O O Si O O O O O Si O Si O Si Si Si O O O O Hf O O O Hf Hf O Hf O Hf Hf O O Hf O O O O Hf O O O O Hf Hf O O O Hf O O Hf O O O O Hf O Hf Hf O O Hf Hf Hf O O O O O O O O O Hf O O Hf Hf Hf Hf O O O O Hf O O O O C O C O O O O C C C O Ag O Ag O C O O O O O", "tags": "000101011001010100111011011100010111100000010000100101010111101011000101121212111112222212121112122222221121222112121211212212111121221211222111111111111111111111111", "positions_angstrom": [[7.743, 0.365, 5.636], [9.655, 6.299, 8.255], [7.18, 1.645, 6.511], [8.373, 6.62, 11.077], [1.966, 5.513, 5.838], [2.76, 3.819, 9.784], [10.245, 7.582, 7.47], [2.6, 9.452, 10.339], [2.296, 0.488, 10.816], [6.762, 8.245, 5.442], [7.498, 1.3, 8.089], [10.249, 0.232, 10.844], [8.402, 5.485, 7.604], [5.91, 9.556, 12.553], [0.429, 5.288, 8.177], [10.049, 0.132, 12.461], [3.124, 0.401, 6.863], [3.268, 7.054, 7.601], [1.631, 8.401, 12.759], [2.942, 4.245, 11.315], [7.001, 5.704, 11.084], [9.973, 4.476, 5.885], [5.383, 5.963, 11.172], [5.076, 7.124, 12.251], [5.882, 6.712, 7.429], [0.579, 5.687, 12.47], [7.91, 8.05, 11.637], [7.196, 10.125, 10.223], [1.796, 0.036, 7.733], [5.55, 1.588, 6.312], [4.544, 6.226, 8.187], [1.648, 8.391, 11.128], [3.195, 3.532, 8.279], [9.055, 6.815, 9.638], [1.001, 2.797, 12.752], [-0.005, 1.522, 13.227], [2.349, 0.076, 16.673], [1.057, 1.199, 8.627], [6.973, 10.341, 8.638], [4.412, 6.795, 5.302], [4.245, 4.676, 7.805], [9.366, 8.758, 5.45], [4.045, 2.17, 8.388], [4.502, 4.668, 11.584], [7.913, 9.271, 6.031], [8.308, 4.665, 6.207], [7.144, 5.593, 5.404], [2.264, 9.379, 8.778], [2.606, 3.086, 12.4], [2.872, 6.86, 6.023], [5.365, 10.351, 8.28], [4.792, 6.457, 9.749], [7.734, 9.245, 7.68], [4.127, 9.11, 10.73], [6.051, 6.814, 5.817], [0.642, 2.595, 11.073], [7.751, 3.126, 6.181], [7.349, 9.551, 11.749], [0.504, 9.508, 13.164], [3.202, 8.756, 13.154], [1.103, 6.976, 13.344], [1.903, 3.441, 7.267], [9.587, 6.026, 11.947], [0.908, 4.65, 6.744], [1.849, 5.45, 11.476], [4.566, 8.658, 12.228], [0.64, 10.018, 6.762], [0.274, 8.526, 6.27], [4.538, 0.976, 7.43], [0.932, 1.226, 10.267], [1.712, 7.989, 5.632], [8.452, 10.353, 12.654], [7.935, 4.86, 19.448], [1.891, 5.189, 22.38], [9.728, 1.475, 20.059], [9.864, 1.694, 22.173], [5.575, 5.297, 18.46], [1.892, 8.689, 22.383], [4.517, 1.527, 20.102], [4.333, 5.432, 20.089], [3.323, -0.213, 20.309], [9.801, 5.363, 20.032], [0.644, -0.014, 20.574], [3.357, 8.688, 23.78], [6.022, -0.055, 22.678], [7.137, 1.696, 22.381], [4.609, 5.194, 22.196], [6.022, 6.943, 22.679], [2.896, 1.924, 19.015], [4.652, -0.058, 24.153], [2.738, 4.508, 19.537], [7.468, 3.445, 24.197], [10.153, 8.642, 19.99], [8.744, -0.352, 19.748], [0.248, 3.428, 20.402], [7.134, 8.695, 22.383], [4.114, 9.538, 15.757], [3.357, 1.688, 23.78], [8.614, 1.693, 23.761], [9.906, 6.944, 24.128], [7.466, -0.054, 24.196], [9.862, 5.192, 22.173], [3.356, 5.188, 23.778], [4.609, 8.694, 22.197], [0.553, 6.861, 20.588], [1.937, 0.004, 18.746], [2.209, 6.938, 24.197], [6.273, 8.656, 18.607], [2.209, 3.438, 24.196], [4.652, 6.94, 24.154], [0.777, -0.062, 22.661], [7.952, 6.458, 16.897], [9.26, 4.618, 16.545], [0.777, 3.438, 22.658], [5.877, -0.011, 20.53], [2.209, -0.062, 24.201], [6.667, 3.442, 18.569], [8.614, 5.192, 23.761], [1.517, 3.338, 18.608], [5.487, 3.415, 20.442], [9.908, 3.44, 24.129], [8.808, 7.2, 19.525], [9.905, -0.057, 24.129], [4.652, 3.442, 24.154], [5.941, 6.951, 20.561], [4.61, 1.695, 22.197], [8.014, 2.069, 19.289], [3.724, 9.518, 18.004], [4.598, 8.745, 19.954], [3.471, 7.175, 19.859], [1.892, 1.687, 22.382], [7.01, 6.768, 18.796], [0.776, 6.939, 22.658], [8.613, 8.693, 23.761], [7.146, 0.109, 18.588], [7.136, 5.194, 22.382], [-0.069, 3.193, 15.699], [3.921, 5.129, 15.024], [7.467, 6.943, 24.195], [6.022, 3.444, 22.679], [9.862, 8.693, 22.173], [7.692, 7.794, 15.061], [0.406, 1.551, 18.452], [6.663, 3.951, 13.893], [4.378, 4.323, 15.718], [-0.04, 4.82, 18.15], [3.429, -0.641, 16.707], [1.766, 2.649, 14.534], [7.954, 0.098, 16.887], [6.65, 1.674, 14.346], [1.954, 3.407, 16.596], [8.116, 3.046, 10.527], [1.255, 3.063, 15.57], [8.208, 6.848, 15.606], [8.718, 3.598, 9.707], [9.357, 1.083, 15.58], [5.668, 1.61, 18.423], [6.3, -0.986, 15.748], [4.85, 3.508, 16.412], [6.653, 2.81, 14.109], [0.335, 4.245, 13.181], [0.813, 8.895, 18.494], [9.076, 6.029, 15.074], [7.518, 2.488, 11.353], [7.708, 3.582, 16.869]]}, "run_times": ["melt and quench of 2 cells with the learned potential PET-MAD, 64 runs (165 atoms): 2,186 to 5,695 s each on 4 vCPUs (AMD EPYC, Intel Xeon).", "r²SCAN relaxation, 126 runs (165 atoms): 220 to 1,682 s each on 16 vCPUs (AMD EPYC, Intel Xeon).", "HSE06 single point, 4 runs (165 atoms): 579 to 944 s each on 16 vCPUs (AMD EPYC, Intel Xeon)."]}